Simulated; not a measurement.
{"formula": "CaAuScTe3", "space_group": "P2_1/m", "property": "effective masses", "method": {"name": "r²SCAN+rVV10 without spin–orbit coupling or phonons, as the bare bands' conductivity masses, averaged over each edge's carriers at 300 K", "program": "The DFT code and BoltzTraP2 26.3.1"}, "notes": ["A carrier's mass is the harmonic mean over directions.", "The distance to the next band is the least at one k-point, among the states within 0.1 eV of the edge.", "Spin–orbit coupling on its heavy atoms can change the masses markedly.", "Coordinates of k are in the reciprocal axes of the conventional cell.", "The remaining notes are on the crystal's structure and ground state.", "The ground state's two gaps alone don't show whether spin–orbit coupling has inverted the bands.", "Without spin–orbit coupling, a narrow gap in r²SCAN+rVV10 of a compound of Sb, Te, Hg or Tl can be too wide as well as too narrow."], "caution": "Some of these results are doubtful; see the notes after them.", "structure": {"cell": {"a": 8.106, "b": 4.165, "c": 9.969, "beta": 103.43}, "sites": [["Ca", "2e", 0.2106, 0.25, 0.2807], ["Au", "2e", 0.0911, 0.25, 0.588], ["Sc", "2e", 0.6794, 0.25, 0.1732], ["Te", "2e", 0.0784, 0.25, 0.8592], ["Te", "2e", 0.5818, 0.25, 0.8624], ["Te", "2e", 0.7008, 0.25, 0.4691]], "relaxed_in": "r²SCAN+rVV10", "starting_structure": "a calculated one from the Open Quantum Materials Database"}, "values": {"electron_mass_mₑ": 0.4, "electron_masses_by_direction_mₑ": {"at 6° from the normal to the bc plane": 0.23, "along b": 0.38, "at 6° from c": 2.4}, "electron_density_of_states_mass_mₑ": 0.62, "effective_density_of_conduction_states_at_300_K_per_cm3": 1.2e+19, "conduction_bottom_at": "zone-boundary point k = (0, 0, 0.5)", "distance_to_the_next_conduction_band_eV": 0.22, "hole_mass_mₑ": 0.24, "hole_masses_by_direction_mₑ": {"along b": 0.096, "normal to the bc plane": 0.81, "along c": 1.6}, "hole_density_of_states_mass_mₑ": 0.45, "effective_density_of_valence_states_at_300_K_per_cm3": 7.6e+18, "valence_top_at": "Γ", "distance_to_the_next_valence_band_eV": 0.37}, "ground_state": {"method": "r²SCAN+rVV10", "program": "dft", "energy_above_hull_meV_per_atom": 40, "magnetic_order": "none"}, "notes_on_the_results": {"notes": ["Spin–orbit coupling may invert these bands, which would make these masses false.", "The gap of these bands, 0.16 eV, is well under HSE06's with spin–orbit coupling, 0.41, so a light band's mass is probably too light."], "on_the_method": {"known_error": "These bands' gap is far from HSE06's, which our tests don't cover, and a light band's mass can then be off by a factor of two or more."}}, "run_times": {"this_property": ["r²SCAN+rVV10 single point with band energies, 6 runs (12 atoms, 84 k-points): from 17 s (bands at 50 k-points) to 32 s (bands at 257 k-points) on 16 vCPUs (AMD EPYC), summing to 2.5 min.", "BoltzTraP2, band interpolation and Boltzmann transport (12 atoms, 4 bands, 657 irreducible k-points): 21 s on 4 vCPUs (Intel Xeon).", "Together these used 41 vCPU-minutes."]}}